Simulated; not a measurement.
{"film": "amorphous Si₄O₅N₂", "gas": "HF", "method": "Plane-wave PAW DFT in VASP 6.6.1, at Γ, in fixed periodic cells with one neutral molecule or atom of the gas. The learned potential PET-MAD-S 1.6, with D3, proposed the sites and paths, and chose the optimiser's steps. Any structure here was then relaxed on r²SCAN+rVV10's own forces, with a cutoff of 400 eV and VASP's standard PAW datasets for most non-metals. Those settings also gave the vibrations, and leave multiple bonds such as N₂'s about 1% too long. Energies are single points at those structures, with more accurate datasets and a cutoff of 600 eV, in r²SCAN+rVV10, rev-vdW-DF2, PBE0-D3(BJ) and r²SCAN. The last lacks long-range dispersion, and any of them may prefer another site or path than the first's. Spin is assumed to be absent. Energies have no zero-point or thermal term, unless they say so.", "cells": "The film is modelled by 6 periodic cells, with no surface, which were chosen from 32 for a low energy, a wide gap and few dangling bonds. First learned NEP potentials quenched them from the melt at a median of about 4 K/ps and a chosen density, with springs against gas molecules, and the learned PET-MAD-S 1.6 annealed those. r²SCAN, in an earlier build of our DFT code, then aged each by keeping whichever of over 100 local disturbances lowered it, and r²SCAN+rVV10 relaxed it to zero stress. This case tried 5 of them, with their atoms relaxed again in VASP.", "check_against_measurements": "This case has no verdict of its own. r²SCAN+rVV10's medians, with zero-point energy, were compared with measurements by marks that were set beforehand. Plain, melt-quenched amorphous SiO₂ passes, against silica glass. For He, Ne, H₂, O₂, Ar and N₂ the barriers to diffusion are off by 0.11 eV (14%) on average, and the permeabilities, at 200 to 1,000 °C, by a factor of 5. With Kr too, the permeabilities' activation energies are off by 0.16 eV (19%). Ar's barriers are too high, and O₂'s and N₂'s too low. SiO₂ of ordinary density that was built by bond switching is too open: its permeabilities are about 30 times too high, and their activation energies just miss their mark of 25%. A looser set of four barriers to diffusion, whose real films may differ from these cells, is off by 44%, and misses its mark of 35%. He's in amorphous ZrSiO₄ is within 1%, and water's is too low by under 10% in SiO₂ and by about a quarter in porous SiCOH, but H₂'s in hydrogenated carbon is six times too high. Against membranes that probably have pores or defects, with no mark, the activation energies of He and H₂ in SiC:H are six to eight times too high, and in the most methylated SiCOH, He's is about 20% too high and CO₂'s a third of the measured one. So a deposited film may pass a gas far more easily than these cells do.", "known_errors": "These are of the barrier to permeation in r²SCAN+rVV10, with percentages of the values' mean size. A case's cells scatter by 0.42 eV (37%) on average, as a standard deviation, so a median of five is itself rough. In cells of 22 films, nearly all of light elements, eight k-points or single points in a second code (our DFT code) each moved it by under 0.01 eV (under 1%) on average. Relaxing at the final settings moved it by 0.02 eV (1%), mostly through one cell that fell by a fifth. In the learned potential, eight copies of the cell with one molecule lowered it by 0.04 eV (3%) on average, and by up to 0.12 eV, in the 20 that converged. A harder search from another seed gave the same value, to 0.03 eV, in 24 of 28 cells, a lower one in two, a higher one in one, and no path in one. ", "film_alone": {"atoms_in_a_cell": {"N": 20, "O": 50, "Si": 40}, "density_g_per_cm3": 2.5, "median_gap_at_Γ_eV": {"r²SCAN+rVV10": 4.25, "rev-vdW-DF2": 3.69, "PBE0-D3(BJ)": 6.07, "r²SCAN": 4.33}}, "definitions": "A cell's path is the lowest that was found on which the gas can go on without end, in any one direction, through the periodic film. A window is a narrow place between two voids, and a top is a maximum of the energy along a path. The barrier to permeation is the highest top's energy minus the free gas's, and is negative where the whole path lies below that. The barrier to diffusion is that top's energy minus the cell's lowest site's, for a gas that has come to equilibrium among the sites. The gas has to stay whole, with no new covalent bond, though it may bind to a metal's ion, and H₂O, NH₃, HF and H₂ to any cation. Nothing here includes pinholes, cracks, grain boundaries, pores wider than a cell or transport after a reaction, any of which can carry far more in a real film. The potential searched the windows, dropping any hop in which the gas reacts, and it alone shows that a path joins up. DFT converged those of its tops that could be the highest, and their rivals, and then relaxed to both sides of the highest. A ring is a loop of the film's bonds at that top. The gas is followed in straight lines from the top to the minima on both sides, and may cross the smallest ring well before or after the top, which counts only if that ring is still whole. A larger ring is also named if one was found around the gas at the top. A top's lowest vibration is taken for the one along the path, and is left out. The gas's vibrations are harmonic, with the film held. One whose force constant is negative or under 0.05 eV/Å² is listed as soft, and is raised to that wherever it's used. The film's strain energy is that of its atoms as they stand, with the gas taken away, minus the relaxed film's. Two of the film's atoms count as bonded up to 0.33 Å beyond their covalent radii's sum, but not a metal to a metal, Si or Ge, nor two cations that only share an edge. A bond is listed as broken or made only if their distance also changes by more than 0.5 Å.", "cells_with_a_value": 5, "doubts": ["Some of these results are doubtful; see the notes after them."], "median_barrier_to_permeation_eV": {"r²SCAN+rVV10": 0.45, "rev-vdW-DF2": 0.58, "PBE0-D3(BJ)": 0.61, "r²SCAN": 0.62}, "methods_with_dispersion_agree_on_that": {"on_the_sign": true, "spread_eV": 0.16, "as_a_percent_of_r²SCAN+rVV10's": 36}, "median_barrier_to_diffusion_eV": {"r²SCAN+rVV10": 1.04, "rev-vdW-DF2": 1.09, "PBE0-D3(BJ)": 1.11, "r²SCAN": 1.06}, "r²SCAN+rVV10's_medians_with_the_gas's_zero-point_energy_eV": {"permeation": 0.54, "diffusion": 1.06}, "rough_permeability": {"about": "By transition-state theory at each cell's highest top alone: (kT/h) × (q_top/q_gas) × exp(−E/kT) × L²/(3V) ÷ RT. E is the barrier to permeation with no zero-point energy, L the path's repeat and V the cell's volume. q_top is the partition function of the gas's vibrations there, less the lowest, and q_gas the free ideal gas's in a unit volume, both from the bottoms of their wells. Every method takes r²SCAN+rVV10's vibrations. For a dilute gas, the flux through a film is this times the difference in pressure, divided by the thickness. It leaves out other paths and tops, tunnelling, the film's own motion and any change in the film on heating. It's therefore uncertain by a power of ten at best, and by many where the barrier is high, the film is cold or the cells differ. At 25 °C the median cell's lowest site would be half full at about 1e3 Pa, above which the gas isn't dilute and this may not hold.", "median_log10_of_mol_per_m_s_Pa": {"25 °C": {"r²SCAN+rVV10": -23.5, "rev-vdW-DF2": -25.6, "PBE0-D3(BJ)": -26.1, "r²SCAN": -26.4}, "200 °C": {"r²SCAN+rVV10": -20.3, "rev-vdW-DF2": -21.7, "PBE0-D3(BJ)": -22.0, "r²SCAN": -22.2}, "400 °C": {"r²SCAN+rVV10": -18.7, "rev-vdW-DF2": -19.7, "PBE0-D3(BJ)": -19.9, "r²SCAN": -20.0}, "900 °C": {"r²SCAN+rVV10": -17.0, "rev-vdW-DF2": -17.5, "PBE0-D3(BJ)": -17.7, "r²SCAN": -17.7}}, "r²SCAN+rVV10's_in_each_cell": {"25 °C": [-23.5, -25.7, -19.6, -26.2, -15.0], "200 °C": [-20.3, -21.8, -17.9, -22.3, -14.9], "400 °C": [-18.7, -19.8, -17.1, -20.3, -14.8], "900 °C": [-17.0, -17.7, -16.1, -18.1, -14.6]}}, "by_cell": {"cell 1": {"search": "The potential tried 71 windows and relaxed 19 hops among 53 sites, in 14,773 force calls. The path repeats after 19.6 Å. DFT was run at 1 of its 9 tops, and at 1 of rival paths.", "highest_top": {"energy_above_the_free_gas_eV": {"r²SCAN+rVV10": 0.45, "rev-vdW-DF2": 0.58, "PBE0-D3(BJ)": 0.61, "r²SCAN": 0.62}, "r²SCAN+rVV10": {"it_is": "a converged saddle", "zero-point_energy_above_the_free_gas's_eV": 0.09, "gas's_wavenumbers_per_cm": [280, 330, 640, 960, 3320], "gas's_bonds_Å": [0.961], "nearest_contacts_Å": "H···O 1.55, H···Si 2.38, F···O 2.43, F···O 2.49, F···O 2.50, F···Si 2.50", "gas's_Bader_charge": -0.05, "from_its_centre_to_the_untouched_film's_nearest_atom_Å": 2.11, "film's_largest_move_Å": "O 0.34", "film's_strain_energy_eV": 0.42, "film's_bonds_changed": "none", "gas's_atoms_from_its_centre_Å": "F -0.04 0.01 -0.02; H 0.82 -0.14 0.37", "film's_atoms_within_4_Å_of_that_centre": "O 1.84 -0.76 1.37; O 1.26 0.45 -2.03; O -0.73 -0.95 2.18; O -1.02 1.89 -1.33; Si -0.25 0.88 -2.36; O -2.47 -0.76 -0.02; Si 0.74 -1.61 2.25; Si -2.10 -1.42 1.41; N -1.37 -0.43 -2.62; Si -2.75 -0.51 -1.60; Si 2.84 0.42 -1.74; O 3.26 -0.81 -0.73; O 0.72 -3.07 1.55; Si 3.42 -0.80 0.88; Si -2.60 2.28 -1.41; N -1.91 -3.11 1.15; O 1.53 1.02 3.44; N 3.35 1.87 -0.96; O -3.46 0.95 -1.72"}}, "barrier_to_diffusion_eV": {"r²SCAN+rVV10": 1.04, "rev-vdW-DF2": 1.09, "PBE0-D3(BJ)": 1.11, "r²SCAN": 1.06}, "the_step_across_that_top_in_r²SCAN+rVV10": {"gas's_move_Å": 4.0, "film's_largest_move_Å": 0.1, "smallest_ring_found_that_the_gas_passes_through": "Si₆NO₅", "top_above_the_minima_on_its_two_sides,_at_the_relaxations'_settings_eV": [0.86, 0.82]}}, "cell 2": {"search": "The potential tried 74 windows and relaxed 80 hops among 58 sites, in 42,825 force calls. The path repeats after 10.8 Å. DFT was run at 1 of its 8 tops, and at 5 of rival paths.", "highest_top": {"energy_above_the_free_gas_eV": {"r²SCAN+rVV10": 0.57, "rev-vdW-DF2": 0.75, "PBE0-D3(BJ)": 0.71, "r²SCAN": 0.75}, "r²SCAN+rVV10": {"it_is": "a converged saddle", "zero-point_energy_above_the_free_gas's_eV": 0.08, "gas's_wavenumbers_per_cm": [170, 330, 530, 770, 3570], "gas's_bonds_Å": [0.951], "nearest_contacts_Å": "H···O 1.80, H···O 2.26, F···O 2.40, H···Si 2.43, F···Si 2.48, H···O 2.56", "gas's_Bader_charge": -0.04, "from_its_centre_to_the_untouched_film's_nearest_atom_Å": 1.91, "film's_largest_move_Å": "O 0.52", "film's_strain_energy_eV": 0.59, "film's_bonds_changed": "none", "gas's_atoms_from_its_centre_Å": "F 0.00 -0.05 0.00; H 0.04 0.90 0.05", "film's_atoms_within_4_Å_of_that_centre": "O -2.17 0.94 -0.44; O 2.18 -1.05 0.03; Si 1.43 -1.55 -1.36; O -0.03 0.45 2.56; O -0.25 2.68 0.07; N 0.69 -0.67 -2.67; O 0.38 -2.71 -0.94; Si -2.92 -0.35 0.22; Si 2.91 0.30 0.52; Si -1.66 2.45 -0.75; O 2.76 1.15 -0.91; O -2.50 -1.93 -0.04; O -2.61 -0.18 1.80; Si -1.50 -0.13 2.97; Si 1.11 1.58 2.84; N 2.55 1.22 1.96; O -1.35 2.50 -2.33; Si -0.82 -1.33 -3.37; N -2.05 -0.15 -3.20; O 0.54 3.05 2.48"}}, "barrier_to_diffusion_eV": {"r²SCAN+rVV10": 1.11, "rev-vdW-DF2": 1.18, "PBE0-D3(BJ)": 1.13, "r²SCAN": 1.12}, "the_step_across_that_top_in_r²SCAN+rVV10": {"gas's_move_Å": 3.3, "film's_largest_move_Å": 0.5, "smallest_ring_found_that_the_gas_passes_through": "Si₇NO₆", "larger_ring_found_around_the_gas_at_the_top": "Si₈N₃O₅", "top_above_the_minima_on_its_two_sides,_at_the_relaxations'_settings_eV": [0.18, 0.86]}}, "cell 3": {"search": "The potential tried 73 windows and relaxed 39 hops among 62 sites, in 24,726 force calls. The path repeats after 15.9 Å. DFT was run at 4 of its 9 tops, and at 3 of rival paths.", "highest_top": {"energy_above_the_free_gas_eV": {"r²SCAN+rVV10": 0.22, "rev-vdW-DF2": 0.41, "PBE0-D3(BJ)": 0.35, "r²SCAN": 0.39}, "r²SCAN+rVV10": {"it_is": "a converged saddle", "zero-point_energy_above_the_free_gas's_eV": 0.08, "gas's_wavenumbers_per_cm": [190, 380, 790, 1000, 3070], "gas's_bonds_Å": [0.973], "nearest_contacts_Å": "H···O 1.43, H···Si 2.38, F···O 2.38, F···Si 2.48, H···Si 2.50, H···N 2.57", "gas's_Bader_charge": -0.07, "from_its_centre_to_the_untouched_film's_nearest_atom_Å": 1.86, "film's_largest_move_Å": "O 0.60", "film's_strain_energy_eV": 0.47, "film's_bonds_changed": "none", "gas's_atoms_from_its_centre_Å": "F 0.02 0.01 -0.04; H -0.45 -0.15 0.79", "film's_atoms_within_4_Å_of_that_centre": "O -1.39 -0.32 1.86; O 1.84 0.60 -1.46; Si 1.29 -0.78 -2.03; N -0.33 -1.31 -2.39; N -2.59 -0.97 -0.49; N 2.24 -0.30 1.72; N 0.13 1.70 2.49; O 1.75 2.46 0.42; Si -2.51 -1.28 1.18; O 2.09 -1.91 -1.18; Si -1.73 -1.95 -1.65; Si 2.48 1.93 -0.90; Si -1.40 1.04 2.78; Si 1.35 0.62 2.96; Si 0.61 2.96 1.46; O -2.82 1.82 -0.37; Si -3.43 0.45 -1.00; N -0.79 3.53 0.62; O -2.00 -2.76 1.54; Si -2.41 2.90 0.78; O -1.64 -3.40 -0.91; O -2.48 2.08 2.18; Si 2.62 -1.86 2.29"}}, "barrier_to_diffusion_eV": {"r²SCAN+rVV10": 0.81, "rev-vdW-DF2": 0.92, "PBE0-D3(BJ)": 0.82, "r²SCAN": 0.82}}, "cell 4": {"search": "The potential tried 71 windows and relaxed 30 hops among 57 sites, in 20,030 force calls. The path repeats after 11.4 Å. DFT was run at 2 of its 11 tops, and at 0 of rival paths.", "highest_top": {"energy_above_the_free_gas_eV": {"r²SCAN+rVV10": 0.59, "rev-vdW-DF2": 0.79, "PBE0-D3(BJ)": 0.71, "r²SCAN": 0.77}, "r²SCAN+rVV10": {"it_is": "a converged saddle", "zero-point_energy_above_the_free_gas's_eV": 0.08, "gas's_wavenumbers_per_cm": [230, 410, 1020, 1070, 2690], "gas's_bonds_Å": [0.992], "nearest_contacts_Å": "H···N 1.48, H···Si 2.28, F···N 2.36, H···Si 2.39, H···O 2.49, H···O 2.57", "gas's_Bader_charge": -0.1, "from_its_centre_to_the_untouched_film's_nearest_atom_Å": 2.16, "film's_largest_move_Å": "O 0.41", "film's_strain_energy_eV": 0.44, "film's_bonds_changed": "none", "gas's_atoms_from_its_centre_Å": "F 0.05 -0.01 -0.01; H -0.92 0.11 0.18", "film's_atoms_within_4_Å_of_that_centre": "N -2.30 -0.06 -0.33; N 2.24 0.19 0.85; O -0.64 1.73 -1.80; O -0.98 -2.34 0.56; Si -1.76 0.61 -1.88; Si 1.58 1.68 1.37; O 0.30 1.46 2.32; O 1.16 2.55 0.11; Si 1.94 -1.34 1.59; O 0.70 -1.16 2.61; Si -2.37 -1.78 0.05; N 1.65 -2.48 0.37; Si 0.14 2.91 -1.07; Si 0.20 -3.25 -0.03; O -1.24 -0.43 -2.99; Si 0.22 0.21 3.34; Si 3.53 0.33 -0.25; N -0.02 -3.40 -1.74; Si -3.86 0.72 -0.62"}}, "barrier_to_diffusion_eV": {"r²SCAN+rVV10": 1.26, "rev-vdW-DF2": 1.34, "PBE0-D3(BJ)": 1.28, "r²SCAN": 1.27}, "the_step_across_that_top_in_r²SCAN+rVV10": {"gas's_move_Å": 6.3, "film's_largest_move_Å": 0.1, "smallest_ring_found_that_the_gas_passes_through": "Si₆N₃O₃", "top_above_the_minima_on_its_two_sides,_at_the_relaxations'_settings_eV": [1.14, 0.91]}}, "cell 5": {"search": "The potential tried 72 windows and relaxed 54 hops among 54 sites, in 29,191 force calls. The path repeats after 11.4 Å. DFT was run at 5 of its 10 tops, and at 1 of rival paths.", "highest_top": {"energy_above_the_free_gas_eV": {"r²SCAN+rVV10": -0.04, "rev-vdW-DF2": 0.12, "PBE0-D3(BJ)": 0.07, "r²SCAN": 0.12}, "r²SCAN+rVV10": {"it_is": "the highest of a few structures that were relaxed across the path, as no saddle converged near the proposed one", "zero-point_energy_above_the_free_gas's_eV": 0.07, "gas's_wavenumbers_per_cm": [100, 250, 460, 650, 3750], "gas's_bonds_Å": [0.945], "nearest_contacts_Å": "H···O 1.80, H···Si 2.49, F···O 2.52, F···O 2.71, F···N 2.90, F···O 2.94", "gas's_Bader_charge": -0.02, "from_its_centre_to_the_untouched_film's_nearest_atom_Å": 2.34, "film's_largest_move_Å": "O 0.20", "film's_strain_energy_eV": 0.11, "film's_bonds_changed": "none", "gas's_atoms_from_its_centre_Å": "F -0.03 0.03 -0.01; H 0.65 -0.60 0.14", "film's_atoms_within_4_Å_of_that_centre": "O 2.23 -0.82 -0.69; O -1.72 -0.83 1.65; Si 2.10 0.68 -1.43; O 1.72 2.02 -0.56; N 0.95 0.34 -2.72; O -2.18 -1.76 -0.88; Si -2.25 -2.02 0.70; O -0.18 0.66 3.14; O -0.52 2.78 1.64; O -0.65 2.49 -2.24; Si -1.18 -0.59 3.16; Si 0.45 -1.19 -3.37; O -1.09 -1.63 -3.15; Si -0.04 1.55 -3.39; N -1.20 -3.34 1.26; Si 2.66 -2.15 -1.59; Si -0.78 2.16 3.09; N 1.43 -2.45 -2.75"}}, "barrier_to_diffusion_eV": {"r²SCAN+rVV10": 0.56, "rev-vdW-DF2": 0.58, "PBE0-D3(BJ)": 0.55, "r²SCAN": 0.56}, "the_step_across_that_top_in_r²SCAN+rVV10": {"gas's_move_Å": 3.4, "film's_largest_move_Å": 0.1, "smallest_ring_found_that_the_gas_passes_through": "Si₈NO₇", "top_above_the_minima_on_its_two_sides,_at_the_relaxations'_settings_eV": [0.35, 0.34]}}}, "notes_on_the_results": {"doubts": ["The gas broke up or bonded to the film in 33 of the learned potential's 1014 relaxations to a site, and in r²SCAN+rVV10's runs at 1 of 43 sites and tops. Those runs are left out. Many starts force it into tight places, so that share isn't a likelihood. Such a reaction could hold it more tightly, or carry it through in another form. A path also has to go round any hop in which it reacts, which can make the barrier far higher.", "In r²SCAN+rVV10 the gas reacts with the film on its way down from cell 3's highest top. That top is still counted, but the gas wouldn't stay whole on that path."]}, "run_times": ["r²SCAN+rVV10 relaxation and vibrations of the free gas, in VASP (2 atoms): 341 s on 16 vCPUs (Intel Xeon).", "single points in r²SCAN+rVV10, then rev-vdW-DF2, then r²SCAN, then PBE0-D3(BJ), in VASP, 16 runs (2 to 112 atoms): 238 to 1,766 s each on 16 vCPUs (AMD EPYC, Intel Xeon).", "r²SCAN+rVV10 relaxation of the film alone, in VASP, 8 runs (110 atoms): 214 to 316 s each on 16 vCPUs (AMD EPYC, Intel Xeon).", "the search for sites and paths with the learned potential PET-MAD-S 1.6, 5 runs (112 atoms): 2,276 to 9,377 s each on 16 vCPUs (AMD EPYC, Intel Xeon).", "r²SCAN+rVV10 relaxation of the gas at a site, in VASP, 20 runs (112 atoms): 151 to 620 s each on 16 vCPUs (AMD EPYC, Intel Xeon).", "r²SCAN+rVV10 search for the saddle at a top, in VASP, 23 runs (112 atoms): 327 to 3,500 s each on 16 vCPUs (AMD EPYC, Intel Xeon).", "r²SCAN+rVV10 relaxations from both sides of the highest top, in VASP, 5 runs (112 atoms): 838 to 2,174 s each on 16 vCPUs (AMD EPYC, Intel Xeon).", "single points in r²SCAN+rVV10, in VASP, 10 runs (110 atoms): 192 to 304 s each on 16 vCPUs (AMD EPYC, Intel Xeon).", "r²SCAN+rVV10 vibrations of the gas in the held film, in VASP, 10 runs (112 atoms): 652 to 1,409 s each on 16 vCPUs (AMD EPYC, Intel Xeon).", "r²SCAN+rVV10 second search for a saddle, with the electrons converged to 1e-7 eV, in VASP, 2 runs (112 atoms): 974 to 1,103 s each on 16 vCPUs (AMD EPYC)."]}